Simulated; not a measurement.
{"fragment": "Cl", "formula": "Cl", "face": "NiAl(100)", "about": "Part of a network of reactions for the thermal atomic layer deposition of NiAl on itself. The slab was cut from the crystal at rev-vdW-DF2's lattice (a = 2.881 Å), and is 8.6 Å thick, with its lowest 57% of atoms held and Al outermost. In rev-vdW-DF2 its surface energy is 26% above that of the lowest face that was tried, (110), at chemical potentials midway between those of the film's equilibria with its two neighbouring solids. In rev-vdW-DF2's tests of this slab with Cl, CO and an adatom, a finer k-mesh than the energies' moved an energy of adsorption by up to 0.02 eV (1.4%), a wider cell (where the site was the same) by 0.007 eV (0.4%), and more held layers by 0.03 eV (1.9%), where the percentages are of those energies' mean size.", "method": "Plane-wave PAW DFT. rev-vdW-DF2 made the structures and vibrations, from starts that learned potentials proposed, and r²SCAN+rVV10, optB88-vdW and RPBE are single points on those structures. optB88-vdW is close kin to rev-vdW-DF2, so their agreement shows little, and RPBE has no dispersion, so it binds large fragments too weakly. A star marks what is adsorbed. Each fragment is alone in its cell on a clean face, where a film that grows is crowded and rough. Energies are electronic, with no zero-point energy unless they say so. The slab is Al48Ni36, with its lowest 48 atoms held, in a cell of 1.00 nm² by 25 Å, with a dipole correction. Its k-mesh is 2×2 shifted for structures and 3×3 shifted for energies, which are extrapolated from a Gaussian smearing of 0.2 eV. Each energy had a search for lower electronic states. rev-vdW-DF2's also tested for a magnet, and the other methods have spin only where it found one. Free molecules and solids were relaxed in rev-vdW-DF2 too, in cells and meshes of their own, and each method has one cutoff for them and the slab. Atoms count as bonded within 1.22 times the sum of their covalent radii plus 0.1 Å, and hollows of different stacking aren't told apart. Wavenumbers are with the slab held still, so by the reduced mass the stretch of a bond to one of its atoms is too low, by up to about half where that atom is much the lighter.", "search": "The learned potential PET-MAD relaxed 32 starts, which were made by docking it at random sites. Another learned potential relaxed 48 more starts. DFT relaxed 2 of the proposed structures.", "known_errors": ["Against 9 binding energies of H, O and small molecules on Ru, Rh and Ir, derived from measurements, the mean absolute error was 0.33 eV (29% of the mean size) in rev-vdW-DF2, 0.49 (43%) in r²SCAN+rVV10, 0.33 (29%) in optB88-vdW and 0.29 (25%) in RPBE. In rev-vdW-DF2, all of them were too strong. RPBE's error is mostly that of NH₃ and two alkanes, which it binds too weakly or not at all. In rev-vdW-DF2, 7 differences between them of over 0.2 eV (0.61 on average) were 25% off, and 100% had the right sign. So rev-vdW-DF2 missed our pass mark (0.2 eV and 25%, with differences under 50% off and 85% right in sign). Trends between faces are barely tested. No measured case had a halogen, a precursor or a large ligand, or was on Mo or a compound.", "A random 75 early fragments were searched again, about three times as hard and from another seed. In rev-vdW-DF2 that found a state over 0.1 eV lower (3% of a mean formation energy) in 6 of them, by at most 0.8 eV. The larger ones among them had had about 50 to 65 starts on PET-MAD, where later ones have 112."], "adsorption_energy_eV": {"reaction": "Cl(g) → Cl*", "unpaired_electrons_in_the_gas": 1, "rev-vdW-DF2": -4.32, "r²SCAN+rVV10": -4.45, "optB88-vdW": -4.31, "RPBE": -3.88, "range": "0.57 eV, 13% of their mean size (0.14 eV without RPBE)", "signs": "agree"}, "formation_energy_eV": {"reaction": "HCl(g) → Cl* + 0.5 H2(g)", "rev-vdW-DF2": -2.04, "r²SCAN+rVV10": -2.18, "optB88-vdW": -2.11, "RPBE": -1.68, "range": "0.50 eV, 25% of their mean size (0.14 eV without RPBE)", "signs": "agree"}, "desorption": {"about": "Whole, by detailed balance with an ideal gas, assuming that every collision sticks with no barrier, on 15 sites a nm². It may react sooner. The adsorbate's atoms vibrate harmonically on a rigid slab, with imaginary modes and those under 50 cm⁻¹ raised to that, which understates the entropy of what is loosely bound.", "°C": [200, 300, 400], "rev-vdW-DF2_zero_point_change_on_adsorbing_eV": 0.03, "free_energy_of_adsorption_at_10_Pa_eV": {"rev-vdW-DF2": [-3.33, -3.13, -2.92], "r²SCAN+rVV10": [-3.46, -3.26, -3.05], "optB88-vdW": [-3.33, -3.12, -2.92], "RPBE": [-2.89, -2.69, -2.49]}, "log10_rate_constant_per_s": {"rev-vdW-DF2": [-31.3, -23.4, -17.8], "r²SCAN+rVV10": [-32.7, -24.5, -18.8], "optB88-vdW": [-31.3, -23.4, -17.8], "RPBE": [-26.7, -19.6, -14.6], "range": [6.0, 4.9, 4.2], "range_without_RPBE": [1.4, 1.1, 1.0]}}, "in_rev-vdW-DF2": {"bonded": "Cl to 2 Al", "bonds_to_the_slab_Å": {"Cl1–Al(s)": [2.4, 2.4]}, "bader_charge_e": -0.88, "work_function_eV": {"clean": 4.22, "with_it": 4.28}, "largest_move_of_a_slab_atom_Å": 0.12, "wavenumbers_cm-1": "91 100 231", "poses_and_their_eV_above_it_on_the_structures_mesh": [["Cl to 2 Al", 0.0], ["Cl to 1 Al", 0.0]], "structure_Å": "Cl1 0.00 0.00 1.99; Al(s) -0.77 -1.16 0.03; Al(s) 0.77 1.16 0.03"}, "run_times": ["a search for a fragment's poses with the learned potential PET-MAD (85 atoms): 34 s on 16 vCPUs (Intel Xeon).", "relaxations with a learned potential, and not DFT (85 atoms): 3 s on one shared H100.", "rev-vdW-DF2 relaxation of a slab, 3 runs (84 to 85 atoms): 53 to 131 s each on 16 vCPUs (AMD EPYC, Intel Xeon).", "rev-vdW-DF2 single point on a slab, with a search for lower electronic states, 4 runs (84 to 85 atoms): 25 to 725 s each on 16 vCPUs (AMD EPYC, Intel Xeon).", "r²SCAN+rVV10 single point on a slab, with a search for lower electronic states, 2 runs (84 to 85 atoms): 134 to 214 s each on 16 vCPUs (Intel Xeon).", "optB88-vdW single point on a slab, with a search for lower electronic states, 2 runs (84 to 85 atoms): 37 to 43 s each on 16 vCPUs (AMD EPYC, Intel Xeon).", "RPBE single point on a slab, with a search for lower electronic states, 2 runs (84 to 85 atoms): 46 to 58 s each on 16 vCPUs (Intel Xeon).", "rev-vdW-DF2 force constants of an adsorbate by finite differences in the DFT code (85 atoms): 72 s on 16 vCPUs (AMD EPYC)."]}